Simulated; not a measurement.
{"formula": "AlN", "space_group": "F-43m", "property": "relaxed structure and ground state", "method": {"name": "PBEsol", "program": "dft", "in_general": "The crystal is relaxed with density functional theory in a plane-wave PAW code, using PBEsol, a GGA functional, with spin. DFT starts from a learned potential's guess (PET-MAD or PET-OMat) where that lies near the starting structure, and from the starting structure too where the guess goes far. A few collinear magnetic orders are tried wherever a moment survives, and the relaxation keeps the starting symmetry unless such an order lowers it. All this is at 0 K, for perfectly ordered crystals, without zero-point energy, spin–orbit coupling, a Hubbard U or long-range dispersion forces."}, "values": {"volume_Å3_per_atom": 10.49, "density_g_per_cm3": 3.25, "formation_energy_eV_per_atom": -1.447, "band_gap_eV": 3.19, "least_direct_gap_eV": 4.06, "magnetic_order": "none"}, "structure": {"cell": {"a": 4.378}, "sites": [["Al", "4a", 0, 0, 0], ["N", "4c", 0.25, 0.25, 0.25]], "relaxed_in": "PBEsol", "starting_structure": "a calculated one from the Materials Cloud three-dimensional crystals database, as copied in the data set Massive Atomic Diversity", "before_relaxation": {"space_group": "F-43m", "cell": {"a": 4.378}, "sites": [["Al", "4a", 0, 0, 0], ["N", "4c", 0.25, 0.25, 0.25]]}}, "notes_on_the_results": {"notes": ["Relaxed AlN: space group F-43m, 2 atoms in the primitive cell, 10.49 Å³ per atom, 3.25 g/cm³", "Neighbours: Al has 4 N at 1.90 Å [AlN₄ tetrahedron]. N has 4 Al at 1.90 Å. The shortest Al–Al distance is 3.10 Å.", "Formation energy: −1.447 eV per atom, from fcc Al (space group Fm-3m) and N₂ molecules.", "Magnetism: no moments survive from a start with parallel spins.", "Band gap (PBEsol): 3.19 eV, indirect, from Γ to X. The least direct gap is 4.06 eV, at Γ."]}, "run_times": {"this_calculation": ["PBEsol single point, 2 runs (2 atoms): 1 s (432 k-points, spin-polarised) and 1 s (12×12×12 k-mesh) on 4 vCPUs.", "PBEsol relaxation (2 atoms, 432 k-points, 4 steps): 4 s on 4 vCPUs (Intel Xeon).", "PBEsol single point with band energies, 3 runs (2 atoms, 432 k-points): from 1 s (bands at 18 k-points) to 2 s (bands at 96 k-points) on 4 vCPUs, summing to 4 s.", "Together these used 40 vCPU-seconds."]}}